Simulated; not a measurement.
{"formula": "TiCl3", "space_group": "P-1", "property": "band gap", "method": {"name": "HSE06, without phonons or spin–orbit coupling", "program": "dft", "known_error": "In our tests on 44 magnetic insulators of 3d metals, HSE06 missed the measured gap, mostly an edge of absorption, by 0.7 eV on average, and was usually too wide."}, "notes": ["Whether the gap is direct is judged in the zone of the magnetic cell, which is twice as large as the crystal's primitive cell and folds its bands.", "Excitations within a partly filled d shell can absorb light far below this gap.", "The remaining notes are on the crystal's structure and ground state.", "r²SCAN+U+rVV10 can choose the wrong magnetic order, or give one to a crystal that really has none.", "A U can give moments to a compound with one d electron that really has none, as it does the metal SrVO₃, and VO₂, whose ions really pair.", "With a U, an order of the d orbitals can distort a crystal far more than it really does."], "structure": {"cell": {"a": 6.107, "b": 6.223, "c": 6.787, "alpha": 63.44, "beta": 63.83, "gamma": 60.64}, "sites": [["Ti", "2i", 0.1608, 0.178, 0.0005], ["Cl", "2i", 0.0631, 0.7744, 0.2369], ["Cl", "2i", 0.23, 0.5798, 0.7581], ["Cl", "2i", 0.4172, 0.0686, 0.2365]], "relaxed_in": "r²SCAN+U+rVV10 (U = 1.4 eV on Ti)", "starting_structure": "a measured one from the Crystallography Open Database"}, "values": {"band_gap_eV": 2.58, "gap_type": "indirect", "least_direct_gap_eV": 2.66, "sizes_of_the_largest_moments_within_atomic_spheres_μB": {"Ti": 0.81}}, "ground_state": {"method": "r²SCAN+U+rVV10", "program": "dft", "energy_above_hull_meV_per_atom": 0, "band_gap_eV": 1.68, "magnetic_order": "antiferromagnetic"}, "notes_on_the_results": {"notes": ["The remaining notes are on the crystal's structure and ground state.", "The crystal's relaxation began in space group R-3 with 8 atoms in the primitive cell, and didn't keep that symmetry."]}, "run_times": {"this_property": ["HSE06 single point with band energies (16 atoms, 18 k-points, bands at 7 k-points, spin-polarised): 36 s on 16 vCPUs (AMD EPYC)."]}}